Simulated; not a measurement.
{"formula": "Hf2AlSi2", "space_group": "Immm", "property": "surface energy and work function", "of": {"face": "(1 1 0)", "termination": "half a plane of Al, with Si at 0.68 Å beneath it as cut"}, "method": {"name": "r²SCAN on a slab", "program": "dft", "known_error": "In our r²SCAN tests, work functions were 0.2 eV too low on average and up to 0.7 (37 faces of 16 crystals), and five elements' mean surface energies within 21% of measurement; compounds' are untested."}, "notes": ["The surface stress is rough: in our test on one face of a metal, it went from 0.8 to 1.9 N/m with the mesh and the thickness.", "The cut leaves half of one plane on each side, and a face that ends in a whole plane can have very different values.", "The slab is bare and stoichiometric. A learned potential (PET-OMat) chose its cut and starting positions, from which r²SCAN relaxed it. A reconstruction may have been missed, and no other thickness was tried.", "The values leave out spin–orbit coupling."], "values": {"surface_energy_J_per_m2": 1.49, "work_function_eV": 4.31, "tensile_surface_stress_averaged_over_directions_N_per_m": 1.9, "outer_atoms_move_out_from_slab_middle_A": {"Al": -0.12}}, "structure": {"cell": {"a": 3.844, "b": 5.566, "c": 7.751}, "sites": [["Hf", "4i", 0, 0, 0.2915], ["Al", "2b", 0, 0.5, 0.5], ["Si", "4g", 0, 0.2867, 0]], "relaxed_in": "r²SCAN", "starting_structure": "a calculated one from the Alexandria database", "slab": {"atoms": 50, "thickness_A": 15.8, "surface_cell": {"a": 6.76, "b": 7.75, "gamma": 90.0}}}, "ground_state": {"method": "r²SCAN", "program": "dft", "energy_above_hull_meV_per_atom": 15, "magnetic_order": "none"}, "notes_on_the_results": {"notes": ["The cut breaks 15.3 Hf–Al (2.97 to 3.22 Å), 15.3 Hf–Si (2.78 Å), 7.6 Al–Si (2.50 Å), 7.6 Hf–Hf (3.44 Å) and 3.8 Si–Si (2.37 Å) bonds per nm², for the two new faces together.", "Another cut of this face gives 1.5 J/m², as the mean of its two sides."]}, "run_times": {"this_property": ["The learned potential PET-OMat, first guess at the structure, which DFT may not use (5 atoms): 6 s on 4 vCPUs (AMD EPYC).", "The learned potential PET-OMat, screening and relaxations of candidate slabs, 3 runs (at most 112 atoms): from 37 s (1 face) to 1.9 min (12 faces) on 16 vCPUs, summing to 3.4 min.", "r²SCAN relaxation in a fixed cell (30 atoms, 35 k-points, cell with vacuum, 5 steps): 4 s on one H100 GPU.", "r²SCAN relaxation in a fixed cell, 4 runs (cell with vacuum): from 53 s (20 atoms, 100 k-points, 4 steps) to 82 s (40 atoms, 35 k-points, 6 steps) on 16 vCPUs (Intel Xeon), summing to 4.5 min.", "r²SCAN single point, 6 runs: from 22 s (5 atoms, 15×15×15 k-mesh) to 4.8 min (40 atoms, 88 k-points, cell with vacuum) on 16 vCPUs, summing to 11 min.", "r²SCAN single point, 4 runs: from 32 s (5 atoms, 2,541 k-points) to 97 s (10 atoms, 1,320 k-points) on 4 vCPUs, summing to 4.7 min.", "Together these used 5.3 vCPU-hours and 4 s of an H100.", "These runs were for 5 cuts of its faces together."]}}